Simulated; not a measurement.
{"formula": "Cs2EuP4O12", "space_group": "I-4", "property": "Mössbauer parameters", "of": {"nucleus": "151Eu"}, "method": {"name": "r²SCAN", "program": "dft", "known_error": "In our tests its isomer shifts missed 26 measured ones by 1.3 mm/s on average, of a range of 14."}, "notes": ["The parameters are for atoms at rest. Velocities are for the γ ray of 21.54 keV. The coupling is eQVzz, for the ground level's tabulated quadrupole moment Q of +903 mb (Stone, IAEA, INDC(NDS)-0833, 2021).", "The isomer shift is against EuF₃, from the density at the nucleus by a straight line that is fitted to the measured shifts of 26 sites. It spreads the shifts of Eu(II) about half as widely again as they are measured. For Eu(III) it has held only in oxides and a fluoride. Beside Cl and Br, r²SCAN left that ion partly divalent, and its shift 4 mm/s too low. We haven't compared this nucleus's calculated couplings with measured ones.", "Spin–orbit coupling is left out, which can move the gradients at and beside Eu. In our tests it moved some heavy elements' by next to nothing, and Bi's in Bi₂Se₃ by over half.", "The gradients are those of the magnetic state, whose order, uneven filling of the orbitals or slight distortion can give a site a gradient or an asymmetry that the structure's symmetry forbids.", "The remaining notes are on the crystal's structure and ground state.", "r²SCAN can make the volume of a compound of divalent Eu 5% too small.", "r²SCAN puts europium's filled 4f states too high, so the real gap may be much wider than r²SCAN's.", "r²SCAN can choose the wrong magnetic order, or give one to a crystal that really has none."], "caution": "The crystal's structure or ground state is in some doubt; see the notes after the results.", "structure": {"cell": {"a": 7.819, "c": 10.532}, "sites": [["Cs", "4e", 0, 0, 0.1742], ["Eu", "2c", 0, 0.5, 0.25], ["P", "8g", 0.1594, 0.205, 0.5245], ["O", "8g", 0.0397, 0.8147, 0.5659], ["O", "8g", 0.1413, 0.6804, 0.0565], ["O", "8g", 0.183, 0.7406, 0.3561]], "relaxed_in": "r²SCAN", "starting_structure": "a guess, made by putting other elements into another crystal's structure, and relaxing or resizing it with learned potentials"}, "values": {"sites": {"Eu": {"isomer_shift_mm_per_s": -15.7, "quadrupole_coupling_mm_per_s": -7.0, "Vzz_1e21_V_per_m2": -5.57, "asymmetry": 0, "Vzz_axis": "along c"}}}, "ground_state": {"method": "r²SCAN", "program": "dft", "energy_above_hull_meV_per_atom": 18, "magnetic_order": "ferromagnetic", "kind_of_order_is_decided_in_this_method": false}, "notes_on_the_results": {"notes": ["No hyperfine field is given, since in our tests at Eu and Gd its contact part was 3 to 8 times the whole measured field.", "The remaining notes are on the crystal's structure and ground state.", "The magnetic order is undecided, since the lowest states are too close to rank with confidence. The spins lie 7.6 Å or more apart and hardly couple, so they would be paramagnetic at all but the lowest temperatures."]}, "run_times": {"this_property": ["r²SCAN single point with electric field gradients (19 atoms, 128 k-points, spin-polarised): 42 s on 16 vCPUs (Intel Xeon)."]}}